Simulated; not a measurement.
{"formula": "Pb2V5O12", "space_group": "P2/c", "property": "band gap", "method": {"name": "HSE06, without phonons or spin–orbit coupling, but for the values that name the coupling", "program": "dft", "known_error": "In our tests on seven magnetic oxides of Ti or V, HSE06's gap was 0.9 to 2.2 eV wider than the measured one."}, "notes": ["Whether the gap is direct is judged in the zone of the magnetic cell, which is twice as large as the crystal's primitive cell and folds its bands.", "Excitations within a partly filled d shell can absorb light far below this gap.", "That is with the moments along c, and is only an estimate, since a magnet's band edges may be other states in the two methods.", "The remaining notes are on the crystal's structure and ground state.", "r²SCAN+U can choose the wrong magnetic order, or give one to a crystal that really has none.", "A U can give moments to a compound with one d electron that really has none, as it does the metal SrVO₃, and VO₂, whose ions really pair."], "structure": {"cell": {"a": 8.35, "b": 5.155, "c": 11.879, "beta": 98.62}, "sites": [["Pb", "4g", 0.2801, 0.349, 0.1782], ["V", "2e", 0, 0.8859, 0.25], ["V", "4g", 0.1514, 0.1243, 0.4738], ["V", "4g", 0.4359, 0.1116, 0.8834], ["O", "2e", 0, 0.5723, 0.25], ["O", "2f", 0.5, 0.0515, 0.25], ["O", "4g", 0.0623, 0.0179, 0.1062], ["O", "4g", 0.1691, 0.4352, 0.4866], ["O", "4g", 0.2125, 0.0088, 0.3294], ["O", "4g", 0.3636, 0.0317, 0.0304], ["O", "4g", 0.4538, 0.424, 0.8664]], "relaxed_in": "r²SCAN+U (U = 1 eV on V)", "starting_structure": "a measured one from the Crystallography Open Database"}, "values": {"band_gap_eV": 3.34, "gap_type": "indirect, but nearly direct", "least_direct_gap_eV": 3.35, "band_gap_with_spin_orbit_eV": 3.31, "sizes_of_the_largest_moments_within_atomic_spheres_μB": {"V": 0.71}}, "ground_state": {"method": "r²SCAN+U", "program": "dft", "energy_above_hull_meV_per_atom": 1, "band_gap_eV": 1.83, "band_gap_with_spin_orbit_eV": 1.8, "magnetic_order": "antiferromagnetic"}, "notes_on_the_results": {"notes": ["The gap with spin–orbit coupling is HSE06's, less the 0.03 eV that the coupling takes from the gap in r²SCAN+U on this structure."]}, "run_times": {"this_property": ["HSE06 single point with band energies (76 atoms, 6 k-points, bands at 1 k-point, spin-polarised): 89 s on 32 vCPUs (AMD EPYC)."]}}